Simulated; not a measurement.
{"formula": "Ca8PdAu2", "space_group": "Cm", "property": "Mössbauer parameters", "of": {"nucleus": "197Au"}, "method": {"name": "r²SCAN", "program": "dft", "known_error": "Those of linear gold(I) were 11 to 38% too small, and those of square-planar gold(III) up to 1.9 mm/s off, most of all where the measured one is near zero."}, "notes": ["Spin–orbit coupling is left out, which can move the gradients at and beside Au. In our tests it moved some heavy elements' by next to nothing, and Bi's in Bi₂Se₃ by over half.", "The line was fitted to shifts from −1.47 to +2.45 mm/s, so one outside that range may be further off."], "structure": {"cell": {"a": 8.865, "b": 13.166, "c": 6.456, "beta": 109.86}, "sites": [["Ca", "2a", 0, 0, 0], ["Ca", "2a", 0.2908, 0, 0.6217], ["Ca", "4b", 0.1366, 0.2936, 0.7935], ["Ca", "4b", 0.3493, 0.3703, 0.392], ["Ca", "4b", 0.435, 0.1326, 0.1854], ["Pd", "2a", 0.6395, 0, 0.0064], ["Au", "4b", 0.1528, 0.1851, 0.326]], "relaxed_in": "r²SCAN", "starting_structure": "a calculated one from the Alexandria database"}, "values": {"sites": {"Au": {"isomer_shift_mm_per_s": null, "quadrupole_splitting_mm_per_s": -1.87, "Vzz_1e21_V_per_m2": -17.1, "asymmetry": 0.42, "Vzz_axis": "at 78° to its shortest bond (to Ca)"}}}, "ground_state": {"method": "r²SCAN", "program": "dft", "energy_above_hull_meV_per_atom": 80, "magnetic_order": "none"}, "notes_on_the_results": {"notes": ["The parameters are for atoms at rest. Velocities are for the γ ray of 77.3 keV. The splitting has the sign of eQVzz, for the ground level's tabulated quadrupole moment Q of +547 mb (Stone, IAEA, INDC(NDS)-0833, 2021).", "At Au the isomer shift comes out as +7.06 mm/s.", "By Löwdin's projections in the DFT code, Au's d orbitals hold 9.67 electrons, and dxy + dx²−y² − (dxz + dyz)/2 − dz² is −0.02, with z along the axis of Vzz. These counts move charge from anions to cations, so they compare only between sites with like neighbours, and to about 0.03 electron. A positive imbalance makes Vzz more positive, but uneven p orbitals, which aren't counted, often outweigh it.", "The isomer shift is against a source in Pt, from the density at the nucleus by a straight line that is fitted to the measured shifts of 12 sites. It misses those by nearly a fifth of their range, so the shift isn't given as a value."]}, "run_times": {"this_property": ["r²SCAN single point with electric field gradients (11 atoms, 576 k-points): 3.0 min on 4 vCPUs (Intel Xeon).", "r²SCAN single point with electric field gradients on a coarser k-mesh as a check (11 atoms, 270 k-points): 3.6 min on 4 vCPUs (Intel Xeon).", "r²SCAN single point (11 atoms, 270 k-points): 43 s on 16 vCPUs (Intel Xeon).", "Together these used 38 vCPU-minutes."]}}